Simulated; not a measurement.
{"title": "Cl* + H* → HCl(g), at two bonded surface atoms (In–Cl and Sb–H) on InSb(110)", "sort": "recombinative desorption", "process": "epitaxy on InSb from the vapour, or its doping, pretreatment or contamination", "equation": "Cl* + H* → HCl(g)", "surface": "InSb(110): unreconstructed, and the face of cleavage rather than the usual one of growth. It is clean but for the reacting site. The site is two bonded surface atoms (In and Sb), of which the first bears Cl and the second H. In the equation, * marks a group on the surface.", "series": [{"series": "recombinative desorption, as the crystal changes (reaction: Cl* + H* → HCl(g); face: (110); cover of the other sites: none; site: two bonded surface atoms)", "what_changes": "the crystal", "here": "InSb, at two bonded surface atoms (In–Cl and Sb–H)"}, {"series": "recombinative desorption, as the reaction changes (crystal: InSb; face: (110); cover of the other sites: none; site: two bonded surface atoms)", "what_changes": "the reaction", "here": "Cl* + H* → HCl(g), at two bonded surface atoms (In–Cl and Sb–H)"}, {"series": "recombinative desorption, as the site changes (reaction: Cl* + H* → HCl(g); crystal: InSb; face: (110); cover of the other sites: none)", "what_changes": "the site", "here": "at two bonded surface atoms (In–Cl and Sb–H)"}], "method": {"slab": "The slab has 5 atomic layers, and was built at the bulk's r²SCAN+rVV10 lattice constants. Its lowest layer is held, as is the underside's ending of H. The top's reconstruction and cover were chosen, and weren't tested against others. For this record DFT relaxed all but the 24 held atoms of the slab's 74 (In₃₀Sb₃₀H₁₃Cl), in a periodic cell of 13.83 by 13.04 Å at 90° (1.80 nm²) that is 25 Å high.", "dft": "Plane-wave PAW DFT in our DFT code, with a cutoff of 510 eV (around which the plane waves fade out), a 2×2 mesh of k-points shifted from Γ by 0.5 and 0.5 of a step, Gaussian smearing of 0.02 eV and a dipole correction. Each gas is one molecule in a box, at the same cutoff. Structures were converged on r²SCAN+rVV10's own forces, to 0.03 eV/Å unless a doubt says otherwise, by our optimiser, in which a learned potential only chooses the next point. Each energy is then a single point with a search for lower electronic states, magnetic ones included. The values in HSE06-D3(BJ), rev-vdW-DF2, RPBE and ωB97M-V are such single points on r²SCAN+rVV10's structures, and not those methods' own minima or saddles. RPBE has no dispersion term, so can put a state that dispersion binds, as it does a large adsorbed molecule, far too high.", "search": "Paths were searched with the potential PET-MAD (PET-MAD-S 1.6, learned from r²SCAN without spin), with D3(BJ) added. From 1 choice of reacting atoms it relaxed 95 poses with the bonds half made, tried to climb from 1 of them to saddles, and drove the bonds from 10 other starts, and found 11 paths, repeats included. 2 of the lowest paths were then tried in DFT. The record gives one that runs downhill from the gas if there is one, and otherwise the lowest, preferring those without side reactions. Each saddle has a negative curvature in DFT, and was followed down on both sides. A lower path, or another reaction altogether, may exist.", "zero_point_terms": "They are harmonic, from the vibrations of 8 atoms at and around the reacting bonds, with all the others held. Each is for r²SCAN+rVV10's own states, and needn't suit a method whose value is between others.", "warnings": "The optimiser's points go through the program's interface for dynamics, which can warn of a trajectory's energy whenever the search jumps to an unrelated structure. A real change of electronic state at a given structure shows against its single point, and is then listed as a doubt."}, "known_errors": ["This sort of step missed our check against measurements. Against 6 measured barriers to the desorption of H₂ from Si, Ge and diamond, and of HCl and HBr from Ge, with zero-point terms added and the lowest of our mechanisms for each, r²SCAN+rVV10 was off by 0.33 eV on average (15% of their mean size), and too high in 4. On the same structures the error was 0.34 eV (15%) in HSE06-D3(BJ), 0.43 eV (19%) in rev-vdW-DF2, 0.49 eV (21%) in RPBE. Of 8 differences over 0.3 eV between those cases, r²SCAN+rVV10 had the right sign in 8, and was off by 0.63 eV (39%) on average. Most of the references rest on desorption peaks with an assumed prefactor, and are uncertain by about 15%. The largest misses, on diamond, are each for one mechanism. ", "In 94 random steps of this kind, a second search with two to four times the tries found a path more than 0.1 eV lower, or one with no barrier, in 6, where barriers averaged 1.0 eV. Six slower ones hadn't ended, and neither search can find a mechanism that wasn't among its routes.", "On our structures, mostly of non-metals, VASP's single points repeated 133 of r²SCAN+rVV10's barriers to 0.008 eV on average (1% of their mean size), and 159 reaction energies to 0.012 eV (1%). A finer k-mesh moved such values by under 0.01 eV on average (under 1%), and by 0.17 eV at most.", "Energies are electronic ones, extrapolated to no smearing, with no zero-point, thermal or entropy terms and no spin–orbit coupling. They hold for this slab and coverage, and the slab's size wasn't varied for this case."], "reacting_bonds": {"site_and_mechanism": "the two groups join and leave", "bonds_to_form": ["Cl74–H73"], "bonds_to_break": ["Sb4–H73"], "bonds_free_to_break_or_stay": ["In8–Cl74"]}, "outcome": "One saddle was found on the path.", "values": [{"quantity": "barrier", "definition": "The energy of the saddle less that of the surface before the step. The path itself starts 0.33 eV above the latter, and no barrier between those two was calculated.", "eV": {"r²SCAN+rVV10": 1.11, "HSE06-D3(BJ)": 1.22, "rev-vdW-DF2": 0.98, "RPBE": 0.98, "ωB97M-V": 1.47}, "agreement": "The slab's 4 methods with dispersion span 0.49 eV, or 44% of r²SCAN+rVV10's value.", "zero_point_term_to_add_eV": {"r²SCAN+rVV10": -0.09}}, {"quantity": "reverse barrier", "definition": "The energy of the saddle less that of the path's end.", "eV": {"r²SCAN+rVV10": 0.58, "HSE06-D3(BJ)": 0.69, "rev-vdW-DF2": 0.53, "RPBE": 0.53, "ωB97M-V": 0.84}, "agreement": "The slab's 4 methods with dispersion span 0.31 eV, or 53% of r²SCAN+rVV10's value.", "zero_point_term_to_add_eV": {"r²SCAN+rVV10": -0.1}}, {"quantity": "reaction energy", "definition": "The energy of the products apart less that of the surface before the step. It's negative where the step releases energy. The surface after is the lowest of 2 relaxed forms.", "eV": {"r²SCAN+rVV10": 0.99, "HSE06-D3(BJ)": 1.03, "rev-vdW-DF2": 0.84, "RPBE": 0.51, "ωB97M-V": 1.05}, "agreement": "The slab's 4 methods with dispersion agree on the sign, and span 0.21 eV, or 21% of r²SCAN+rVV10's value. RPBE, without dispersion, has the same sign as r²SCAN+rVV10.", "zero_point_term_to_add_eV": {"r²SCAN+rVV10": -0.02}}, {"quantity": "reaction energy before anything leaves", "definition": "The energy of the path's end less that of the surface before the step.", "eV": {"r²SCAN+rVV10": 0.53, "HSE06-D3(BJ)": 0.53, "rev-vdW-DF2": 0.45, "RPBE": 0.45, "ωB97M-V": 0.63}, "agreement": "The slab's 4 methods with dispersion agree on the sign, and span 0.18 eV, or 34% of r²SCAN+rVV10's value. RPBE, without dispersion, has the same sign as r²SCAN+rVV10.", "zero_point_term_to_add_eV": {"r²SCAN+rVV10": 0.01}}, {"quantity": "desorption energy of what leaves", "definition": "The energy of the products apart less that of the path's end. It includes the surface's relaxation afterwards, and no barrier to it was searched for.", "eV": {"r²SCAN+rVV10": 0.46, "HSE06-D3(BJ)": 0.5, "rev-vdW-DF2": 0.39, "RPBE": 0.06, "ωB97M-V": 0.42}, "agreement": "The slab's 4 methods with dispersion agree on the sign, and span 0.11 eV, or 24% of r²SCAN+rVV10's value. RPBE, without dispersion, has the same sign as r²SCAN+rVV10.", "zero_point_term_to_add_eV": {"r²SCAN+rVV10": -0.03}}], "rate_constants": {"about": "log₁₀ of rates in s⁻¹ over one saddle at one site, by harmonic transition-state theory. Each takes its method's energies, and r²SCAN+rVV10's quantum vibrations of the atoms that the zero-point terms cover, with those under 50 cm⁻¹ raised to that. The spread is that of the methods with dispersion. It isn't the whole error, since tunnelling, other paths, anharmonic motion and the other atoms' entropy are left out. None is given where a barrier is too low for the theory, or from a molecule that the method binds by under 3kT. They haven't been checked against measurements, and aren't rates of growth or etching.", "tables": [{"of": "From the surface before the step over the saddle.", "rates": [{"celsius": 300, "log10_per_second": {"r²SCAN+rVV10": 3.8, "HSE06-D3(BJ)": 2.8, "rev-vdW-DF2": 4.9, "RPBE": 4.9, "ωB97M-V": 0.6}, "spread_in_decades": 4.3}, {"celsius": 400, "log10_per_second": {"r²SCAN+rVV10": 5.1, "HSE06-D3(BJ)": 4.3, "rev-vdW-DF2": 6.1, "RPBE": 6.1, "ωB97M-V": 2.4}, "spread_in_decades": 3.7}, {"celsius": 500, "log10_per_second": {"r²SCAN+rVV10": 6.1, "HSE06-D3(BJ)": 5.4, "rev-vdW-DF2": 7.0, "RPBE": 7.0, "ωB97M-V": 3.8}, "spread_in_decades": 3.2}]}, {"of": "Backwards from the path's end over the saddle. The molecule can desorb instead, so this doesn't rank gases by how readily they react.", "rates": [{"celsius": 300, "log10_per_second": {"r²SCAN+rVV10": 8.2, "HSE06-D3(BJ)": 7.2, "rev-vdW-DF2": 8.6, "RPBE": null, "ωB97M-V": 5.9}, "spread_in_decades": 2.7}, {"celsius": 400, "log10_per_second": {"r²SCAN+rVV10": 8.9, "HSE06-D3(BJ)": 8.0, "rev-vdW-DF2": 9.2, "RPBE": null, "ωB97M-V": 6.9}, "spread_in_decades": 2.3}, {"celsius": 500, "log10_per_second": {"r²SCAN+rVV10": 9.3, "HSE06-D3(BJ)": 8.6, "rev-vdW-DF2": 9.6, "RPBE": null, "ωB97M-V": 7.7}, "spread_in_decades": 1.9}]}]}, "states": {"about": "All of these are r²SCAN+rVV10's, unless a key names another method. An atom's number is its place in the cell, and a bonded neighbour is any atom within about 1.3 times the sum of the covalent radii, which at a saddle can be a mere contact. Energies count from the surface before the step, with any arriving gas far away. An imaginary wavenumber is from DFT's curvature along a direction that the optimiser's model gave, so its size is a lower limit. Stiff vibrations are the harmonic ones above 1300 cm⁻¹, of the atoms around the reacting bonds alone. A slab's gap and edges are those of the whole thin slab at its k-points, surface states and underside included, so they aren't the material's own. Those points omit Γ, so they can overstate even the slab's gap, and serve only to compare states. Where a molecule has no bound empty level, its LUMO is a state of its box. The dipole is the whole cell's, and is positive where its positive end is on top.", "in_order": [{"state": "the surface before the step", "is": "a minimum", "energy_eV": 0.0, "lengths_Å": {"Cl74–H73": 4.78, "Sb4–H73": 1.7, "In8–Cl74": 2.4}, "stiff_vibrations_per_cm": [1938], "bonded_neighbours_Å": {"Sb4": "H73 1.70, In7 2.83, In16 2.84, In8 2.93", "In8": "Cl74 2.40, Sb5 2.80, Sb20 2.81, Sb4 2.93", "H73": "Sb4 1.70", "Cl74": "In8 2.40"}, "bader_charges_e": {"Sb4": -0.08, "In8": 0.81, "H73": -0.28, "Cl74": -0.66}, "gap_eV": {"r²SCAN+rVV10": 1.5, "HSE06-D3(BJ)": 1.82}, "band_edges_from_the_vacuum_eV": {"r²SCAN+rVV10": {"highest_filled": -5.3, "lowest_empty": -3.79}, "HSE06-D3(BJ)": {"highest_filled": -5.43, "lowest_empty": -3.61}}, "dipole_e_Å": -0.01}, {"state": "the path's start", "is": "a minimum", "energy_eV": 0.33, "lengths_Å": {"Cl74–H73": 3.39, "Sb4–H73": 1.75, "In8–Cl74": 2.39}, "other_bonds_since_the_reactants": "In8–H73 formed, and Sb4–In8 parted"}, {"state": "the saddle", "is": "a saddle", "energy_eV": 1.11, "lengths_Å": {"Cl74–H73": 1.72, "Sb4–H73": 1.95, "In8–Cl74": 2.6}, "angles_deg": {"Sb4–H73–Cl74": 168, "In8–Cl74–H73": 58}, "imaginary_wavenumber_per_cm": 564, "bonded_neighbours_Å": {"Sb4": "H73 1.95, In7 2.83, In16 2.88, In8 3.07", "In8": "Cl74 2.60, Sb20 2.79, Sb5 2.80, Sb4 3.07", "H73": "Sb4 1.95", "Cl74": "In8 2.60"}, "bader_charges_e": {"Sb4": -0.34, "In8": 0.7, "H73": 0.03, "Cl74": -0.55}, "gap_eV": {"r²SCAN+rVV10": 1.48, "HSE06-D3(BJ)": 1.79}, "dipole_e_Å": 0.05}, {"state": "the path's end", "is": "a minimum", "energy_eV": 0.53, "lengths_Å": {"Cl74–H73": 1.33, "Sb4–H73": 4.69, "In8–Cl74": 2.97}, "stiff_vibrations_per_cm": [2225], "bonded_neighbours_Å": {"Sb4": "In7 2.80, In8 2.82, In16 2.83", "In8": "Sb20 2.80, Sb4 2.82, Sb5 2.83, Cl74 2.97", "H73": "Cl74 1.33", "Cl74": "H73 1.33, In8 2.97"}, "bader_charges_e": {"Sb4": -0.41, "In8": 0.56, "H73": 0.31, "Cl74": -0.39}, "gap_eV": {"r²SCAN+rVV10": 1.47, "HSE06-D3(BJ)": 1.78}, "dipole_e_Å": 0.24}, {"state": "the surface after the step", "is": "a minimum", "bonded_neighbours_Å": {"Sb4": "In7 2.81, In8 2.81, In16 2.84", "In8": "Sb20 2.80, Sb5 2.81, Sb4 2.81"}, "bader_charges_e": {"Sb4": -0.42, "In8": 0.47}, "gap_eV": {"r²SCAN+rVV10": 1.45, "HSE06-D3(BJ)": 1.75}, "band_edges_from_the_vacuum_eV": {"r²SCAN+rVV10": {"highest_filled": -5.04, "lowest_empty": -3.59}, "HSE06-D3(BJ)": {"highest_filled": -5.16, "lowest_empty": -3.4}}, "dipole_e_Å": 0.25}, {"state": "the leaving gas", "is": "a molecule of HCl", "lengths_Å": {"Cl74–H73": 1.28}, "stiff_vibrations_per_cm": [2969], "bonded_neighbours_Å": {"H73": "Cl74 1.28", "Cl74": "H73 1.28"}, "bader_charges_e": {"H73": 0.29, "Cl74": -0.29}, "homo_lumo_gap_eV": {"r²SCAN+rVV10": 7.77, "HSE06-D3(BJ)": 8.29}}]}, "structures": {"about": "Positions in Å of the reacting groups and the atoms that hold them, with the vacuum along +z. The slab is periodic in its plane, so two bonded atoms may be printed a cell apart. The minima and saddles are r²SCAN+rVV10's.", "the path's start": "Sb4 2.26 4.64 16.84; Sb5 6.94 4.51 16.98; In7 -0.13 5.92 16.07; In8 5.18 6.59 16.47; In16 2.27 3.17 14.39; Sb20 4.65 8.12 14.20; H73 3.16 5.89 16.01; Cl74 4.57 7.89 18.37", "the saddle": "Sb4 2.26 4.48 16.94; Sb5 6.91 4.48 16.96; In7 -0.06 5.86 16.12; In8 4.76 6.10 16.21; In16 2.37 3.24 14.35; Sb20 4.59 8.05 14.24; H73 3.00 6.17 17.58; Cl74 3.91 7.47 18.25", "the path's end": "Sb4 2.29 4.55 16.94; Sb5 6.86 4.60 16.96; In7 -0.01 5.92 16.11; In8 4.55 6.06 16.22; In16 2.30 3.21 14.45; Sb20 4.62 8.06 14.27; H73 3.47 9.00 17.85; Cl74 4.25 8.06 18.39"}, "run_times": ["relaxations with the learned potential PET-MAD and D3(BJ) (74 atoms): 26 s on 8 vCPUs (AMD EPYC).", "search for the step's paths with the learned potential PET-MAD and D3(BJ) (74 atoms): 325 s on 16 vCPUs (AMD EPYC).", "r²SCAN+rVV10 relaxation in our DFT code, with the learned potential PET-MAD choosing the steps, 3 runs (72 to 74 atoms): 68 to 191 s each on 16 vCPUs (AMD EPYC, Intel Xeon).", "r²SCAN+rVV10 single point in our DFT code, with a search for lower electronic states, 7 runs (72 to 74 atoms): 126 to 471 s each on 16 vCPUs (AMD EPYC, AMD EPYC 9755, Intel Xeon).", "r²SCAN+rVV10 search for saddles and their ends in our DFT code, with the learned potential PET-MAD choosing the steps (74 atoms): 823 s on 16 vCPUs (AMD EPYC).", "r²SCAN+rVV10 relaxation of a molecule in our DFT code, with the learned potential PET-MAD choosing the steps (2 atoms): 30 s on 8 vCPUs (Intel Xeon).", "r²SCAN+rVV10 single point of a molecule in our DFT code, with a search for lower electronic states (2 atoms): 18 s on 8 vCPUs (Intel Xeon).", "rev-vdW-DF2 single point of a molecule in our DFT code, with a search for lower electronic states (2 atoms): 12 s on 8 vCPUs (AMD EPYC).", "RPBE single point of a molecule in our DFT code, with a search for lower electronic states (2 atoms): 7 s on 8 vCPUs (AMD EPYC).", "HSE06-D3(BJ) single point of a molecule in our DFT code, with a search for lower electronic states (2 atoms): 12 s on 8 vCPUs (AMD EPYC).", "ωB97M-V single point of a molecule in our DFT code, with a search for lower electronic states (2 atoms): 32 s on 8 vCPUs (AMD EPYC).", "rev-vdW-DF2 single point in our DFT code, with a search for lower electronic states (74 atoms): 103 s on 16 vCPUs (AMD EPYC).", "RPBE single point in our DFT code, with a search for lower electronic states (74 atoms): 193 s on 16 vCPUs (Intel Xeon).", "HSE06-D3(BJ) single point in our DFT code, with a search for lower electronic states (74 atoms): 28 s on one H100.", "ωB97M-V single point in our DFT code, with a search for lower electronic states (74 atoms): 82 s on one H100.", "rev-vdW-DF2 single points on 3 structures in our DFT code, with a search for lower electronic states (74 atoms): 243 s on 16 vCPUs (AMD EPYC).", "RPBE single points on 3 structures in our DFT code, with a search for lower electronic states (74 atoms): 759 s on 16 vCPUs (Intel Xeon).", "HSE06-D3(BJ) single points on 3 structures in our DFT code, with a search for lower electronic states (74 atoms): 108 s on one H100.", "ωB97M-V single points on 3 structures in our DFT code, with a search for lower electronic states (74 atoms): 234 s on one H100.", "r²SCAN+rVV10 force constants by finite differences in our DFT code, 4 runs (72 to 74 atoms): 829 to 1,286 s each on 16 vCPUs (AMD EPYC, Intel Xeon).", "r²SCAN+rVV10 force constants by finite differences in our DFT code (2 atoms): 23 s on 8 vCPUs (AMD EPYC)."]}